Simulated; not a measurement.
{"formula": "Cr4SiSe8", "space_group": "F-43m", "property": "refractive index and optical absorption", "method": {"name": "r²SCAN by independent particles, moved to HSE06's gap, without excitons, local fields, phonons or spin–orbit coupling", "program": "dft", "known_error": "We have no test on magnets, and in our tests on 54 other crystals with direct gaps over 1.2 eV, it missed the refractive index measured below the gap by 3% on average."}, "notes": ["In a magnet one shift for all transitions is crude, and those within an ion's own shell, which colour many such crystals, are missing. Its magnetic order, with its orbitals, has less symmetry than the given structure, and so adds to any difference between polarisations. Domains, or warmth, would average that part out.", "HSE06 can open a false gap in a magnetic chalcogenide, pnictide or intermetallic compound of V, Cr, Fe, Co or Ni that is really a metal, or make a real gap far too wide: in one of our tests three times the measured one.", "The onsets share the error of HSE06's gap. In our tests on 44 magnetic insulators of 3d metals, HSE06 missed the measured gap, mostly an edge of absorption, by 0.7 eV on average, and was usually too wide.", "The remaining notes are on the crystal's structure and ground state.", "r²SCAN can choose the wrong magnetic order, or give one to a crystal that really has none."], "caution": "Some of these results are doubtful; see the notes after them.", "structure": {"cell": {"a": 10.414}, "sites": [["Cr", "16e", 0.3825, 0.3825, 0.3825], ["Si", "4a", 0, 0, 0], ["Se", "16e", 0.1294, 0.1294, 0.1294], ["Se", "16e", 0.6183, 0.6183, 0.6183]], "relaxed_in": "r²SCAN", "starting_structure": "a calculated one, made by putting other elements into a structure from the Materials Project or the Crystallography Open Database and relaxing it with the learned potential PET-OMat"}, "values": {"refractive_index_at_long_wavelengths": 3.33, "electronic_permittivity": 11.1, "refractive_index_at_589_nm": 3.61, "abbe_number": null, "onset_of_direct_absorption_at_1_per_μm_eV": 0.8, "onset_above_band_gap_eV": 0.04, "onset_of_direct_absorption_at_10_per_μm_eV": 1.56, "direct_absorption_at_589_nm_per_μm": 17, "efficiency_of_an_ideal_solar_cell_0.5_μm_thick_by_direct_absorption_percent": 22.7}, "ground_state": {"method": "r²SCAN", "program": "dft", "energy_above_hull_meV_per_atom": 40, "magnetic_order": "antiferromagnetic"}, "notes_on_the_results": {"notes": ["Every transition is moved up by 0.24 eV, which makes the least direct gap 0.76 eV, as in HSE06. That is also its band gap.", "The transition across r²SCAN's least direct gap is allowed: its Kane energy 2|p|²/m is 1.30 eV, as a mean over polarisations. That is summed over the 3 transitions within about 0.03 eV of the lowest.", "The polarisations' onsets lie close together: their spread, from where one reaches 1 per μm to where all do, is 0.05 eV.", "Up to 8 eV, the mean ε₂, smoothed, has peaks of 9.5 at 2.4 eV and 11 at 3.9 eV.", "Light of 589 nm lies above the direct gap, so the index there is the real part of a complex one, which we haven't tested and which can change fast with the wavelength. The mean index doesn't rise from 656 nm to 486, where it is 3.45 and 3.17, so it has no Abbe number.", "Sunlight (AM1.5G) offers 57.2 mA/cm² above the band gap of 0.76 eV, of which a film 500 nm thick on a mirror, with no reflection at its front, absorbs 51.9. With only the radiative loss of a perfect absorber with that gap, a film's efficiency would be 22.7%.", "The order of its spins splits polarisations that the given structure makes alike, so the spread of the onsets is unsure, and the birefringence may owe something to that order.", "The remaining notes are on the crystal's structure and ground state.", "Without a U, the gap in r²SCAN of a compound with moments on an open d shell can be several times too narrow."]}, "run_times": {"this_property": ["HSE06 single point with band energies (26 atoms, 18 k-points, bands at 5 k-points, spin-polarised): 91 s on 32 vCPUs (AMD EPYC).", "PBEsol+U single point, 6 runs (26 atoms, 4 k-points, spin-polarised): 15 to 30 s each on 4 vCPUs (AMD EPYC), summing to 2.1 min.", "PBEsol+U search for the lowest filling of the orbitals (26 atoms, 4 k-points, spin-polarised, light settings): 14 s on 4 vCPUs (AMD EPYC).", "HSE06 single point with band energies (26 atoms, 18 k-points, bands at 5 k-points, spin-polarised): 8.3 min on 32 vCPUs (AMD EPYC).", "r²SCAN single point with independent-particle optics, 2 runs (26 atoms, 216 k-points, spin-polarised): 2.8 min (1 k-point for the optics, 77 empty bands) and 61 min (146 empty bands) on 16 vCPUs (AMD EPYC).", "Together these used 23 vCPU-hours."]}}